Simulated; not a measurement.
{"material": "P-6m2 NbN(10-10) on Fm-3m HfB₁₂(110)", "family": "joints between two conductors", "design": {"substrate": "HfB12", "film": "NbN P-6m2", "fit": 1}, "method": "One abrupt interface between two stoichiometric slabs in vacuum, at 0 K, with the film strained to the substrate. Indices are on the axes of each space group's standard setting. Each crystal was relaxed beforehand in r²SCAN+rVV10 in VASP. The learned potential PET-MAD ranked its faces and endings, and with D3 chose the arrangement, and but for magnetic metals and some other magnets set the film's thinning and inner displacements and each slab's far face, which DFT holds as they are. r²SCAN+rVV10 in our DFT code (PAW, 480 eV, dipole correction) relaxed up to 6 Å on each side of the interface, and the same atoms of each slab alone, for up to three pairs of endings. The values are those of the pair with the highest work of separation less the cost of its two cuts, which is the potential's less what the bare slabs gain in DFT.", "check_against_measurements": {"summary": "The works were compared with published values for 30 pairs. The 6 pairs of solid elements, whose values rest on estimated surface energies, were 0.27 J/m² off (root mean square), but the 24 of a metal on a carbide, nitride or boride, mostly measured as liquid drops and then raised by 28% (the median by which the solid metals' calculated surface energies exceed their liquids' measured surface tensions), were 1.3 J/m² too high on average, and their differences hardly beat predicting none (1.15 against 1.26 J/m²). The work functions of 41 faces, nearly all of elements, were 0.31 eV off, and 0.11 eV too low on average. Works between other compounds, and the distance, are unchecked. About a fifth of the library was added after this comparison: most of its magnets, ordered alloys and semimetals, every crystal of over 24 atoms, and those with Pr, Nd or a noble gas.", "properties": {"work of separation": {"bar": "missed, with an error in a change of 1.18 J/m², against a bar of 0.45 and 1.44 for predicting no change", "least_change_taken_as_resolved": "1.45 J/m²"}, "contact potential": {"bar": "missed, with an error in a change of 0.41 eV, against a bar of 0.30 and 0.82 for predicting no change", "least_change_taken_as_resolved": "0.45 eV"}}}, "warnings": ["Nothing tests how far the two crystals would react in time, or whether this interface could be grown. Other faces, endings or oxygen contents can give very different values."], "substrate": {"formula": "HfB12", "space_group": "Fm-3m", "lattice_lengths_A": [7.364, 7.364, 7.364], "face": "(110)", "cells_in_the_ending": 1, "outer_planes_before_relaxing": "B₅, B₅ at 0.9 Å, HfB₂ at 1.8 Å, B₅ at 2.6 Å", "on_the_relaxed_bare_face": "each element's outermost atom lies at a depth of 0.0 Å for B and 2.2 Å for Hf", "bare_work_function_eV": 4.82}, "film": {"formula": "NbN", "space_group": "P-6m2", "lattice_lengths_A": [2.948, 2.948, 2.873], "face": "(10-10)", "cells_in_the_ending": 1, "outer_planes_before_relaxing": "N, Nb at 0.9 Å, N at 2.6 Å", "on_the_relaxed_bare_face": "each element's outermost atom lies at a depth of 0.0 Å for N and 0.6 Å for Nb", "note": "The lattice lengths are the unstrained crystal's, and the bare levels the strained film's.", "bare_work_function_eV": 5.52}, "fit": "9 cells of NbN(10-10) on 2 of HfB₁₂(110), with [1-219] along [1-1-2], in 76.7 Å² and 194 atoms; the film is strained by +2.0% and −1.3% in the plane and −0.2% along its normal", "values": {"work_of_separation_J_per_m2": 3.47, "shortest_distance_across_A": 1.49, "contact_potential_eV": 0.7}, "standard_errors": {}, "definitions": {"work_of_separation_J_per_m2": "The energy to part the interface into two relaxed slabs, with the film still strained.", "shortest_distance_across_A": "The shortest distance between an atom of the substrate and one of the film.", "contact_potential_eV": "The film's work function less the substrate's, on the bare faces that join."}, "search": ["the learned potential PET-MAD, with D3's dispersion, relaxed 30 placings of 3 pairs of endings, and has a work of separation of 3.54 J/m² for this one", "HfB₁₂ ends, before relaxing and in one cell of its face, in B₅, B₅ at 0.9 Å, HfB₂ at 1.8 Å, B₅ at 2.6 Å", "NbN ends, before relaxing and in one cell of its face, in N, Nb at 0.9 Å, N at 2.6 Å"], "other_endings": ["in the same DFT with HfB₁₂ ending in B₅, HfB₂ at 0.9 Å, B₅ at 1.8 Å, B₅ at 2.6 Å, which ranks 0.62 J/m² behind: contact potential +0.51 eV and work of separation 3.06 J/m², with a bare work function of 5.01 eV for HfB₁₂ and N–B nearest across (its joined cell's furthest atom, of B, moved 0.86 Å; less sure, for a rearranged bare slab)", "in the same DFT with HfB₁₂ ending in HfB₂, B₅ at 0.9 Å, B₅ at 1.7 Å, HfB₂ at 2.6 Å, which ranks 0.88 J/m² behind: contact potential +1.10 eV and work of separation 2.66 J/m², with a bare work function of 4.42 eV for HfB₁₂ and N–B nearest across (its joined cell's furthest atom, of B, moved 1.70 Å; less sure, for a rearranged joined cell)"], "bonding": "shortest distance across 1.49 Å (N–B, the film's atom first); contacts within 1.17 times their covalent radii and 0.7 Å of both atoms' shortest: N–B 10.4 per nm² at 1.49–1.55 Å, Nb–B 2.6 per nm² at 2.84 Å", "structure": {"cell_A": [[5.207, 7.364, 0.0], [-5.207, 7.364, 0.0], [0.0, 0.0, 34.56]], "symbols": "Hf B B B B B B B B B B B B Hf B B B B B B B B B B B B Hf B B B B B B B B B B B B Hf B B B B B B B B B B B B Hf B B B B B B B B B B B B Hf B B B B B B B B B B B B Hf B B B B B B B B B B B B Hf B B B B B B B B B B B B Nb N Nb N Nb N Nb N Nb N Nb N Nb N Nb N Nb N Nb N Nb N Nb N Nb N Nb N Nb N Nb N Nb N Nb N Nb N Nb N Nb N Nb N Nb N Nb N Nb N Nb N Nb N Nb N Nb N Nb N Nb N Nb N Nb N Nb N Nb N Nb N Nb N Nb N Nb N Nb N Nb N Nb N Nb N Nb N Nb N", "substrate_atoms": 104, "positions_from_the_learned_potential_A": [[-5.2, 7.36, 6.6], [1.74, 3.68, 6.56], [-1.72, 11.04, 6.57], [-2.61, 7.36, 6.94], [-0.82, 9.65, 6.84], [0.84, 5.06, 6.86], [-0.83, 12.43, 6.85], [0.84, 2.3, 6.84], [-1.71, 8.53, 7.8], [1.72, 6.18, 7.81], [3.5, 6.2, 7.8], [-3.49, 8.55, 7.81], [-0.01, 3.68, 7.71], [2.61, 3.69, 8.96], [-0.84, 7.37, 8.84], [-4.36, 7.37, 8.84], [-0.0, 3.68, 9.46], [1.74, 6.08, 9.6], [-1.73, 8.65, 9.59], [-3.47, 8.65, 9.6], [3.48, 6.08, 9.6], [0.88, 4.9, 10.42], [-0.88, 9.82, 10.42], [0.88, 2.46, 10.42], [-0.88, 12.27, 10.42], [-2.6, 7.37, 10.47], [5.14, 7.36, 11.13], [1.77, 3.72, 11.33], [-1.74, 11.0, 11.38], [-2.86, 7.39, 12.19], [-0.81, 9.66, 12.14], [0.85, 5.01, 12.16], [-0.85, 12.24, 12.22], [0.92, 2.5, 12.23], [-1.56, 8.34, 12.88], [1.65, 6.26, 12.97], [3.42, 6.0, 13.03], [-3.27, 8.83, 13.16], [-0.06, 3.71, 13.09], [2.42, 3.89, 13.67], [-0.85, 7.45, 14.29], [-4.27, 7.44, 13.53], [-0.12, 3.63, 14.79], [1.77, 5.95, 14.67], [-1.87, 8.99, 14.51], [-3.62, 8.45, 14.89], [3.61, 6.2, 14.8], [0.83, 4.83, 15.56], [-0.91, 10.47, 14.76], [1.06, 2.65, 15.71], [-1.03, 12.02, 15.59], [-2.17, 7.59, 15.58], [0.01, 7.36, 6.6], [1.74, 11.04, 6.56], [-1.72, 3.68, 6.57], [2.6, 7.36, 6.94], [-0.82, 2.29, 6.84], [0.84, 12.42, 6.86], [-0.83, 5.06, 6.85], [0.84, 9.66, 6.84], [3.5, 8.53, 7.8], [-3.49, 6.18, 7.81], [-1.71, 6.2, 7.8], [1.72, 8.55, 7.81], [-0.01, 11.04, 7.71], [-2.6, 3.69, 8.96], [4.37, 7.37, 8.84], [0.84, 7.37, 8.84], [-0.0, 11.05, 9.46], [-3.47, 6.08, 9.6], [3.48, 8.65, 9.59], [1.73, 8.65, 9.6], [-1.73, 6.08, 9.6], [0.88, 12.27, 10.42], [-0.88, 2.46, 10.42], [0.88, 9.82, 10.42], [-0.88, 4.9, 10.42], [2.61, 7.37, 10.47], [0.08, 7.35, 11.12], [1.78, 11.03, 11.38], [-1.74, 3.71, 11.38], [2.76, 7.37, 12.18], [-0.88, 2.41, 12.23], [0.96, 12.25, 12.33], [-0.88, 5.05, 12.19], [0.92, 9.75, 12.23], [3.4, 8.67, 13.18], [-3.26, 6.03, 13.22], [-1.56, 6.45, 12.95], [1.68, 8.46, 13.03], [-0.0, 10.96, 13.23], [-2.56, 3.64, 13.71], [4.4, 7.28, 13.56], [0.91, 7.41, 14.31], [0.51, 11.26, 15.07], [-3.57, 6.6, 14.85], [3.72, 8.15, 14.84], [2.02, 8.73, 14.74], [-1.89, 6.07, 14.67], [0.74, 12.91, 15.73], [-0.32, 1.54, 15.75], [0.95, 9.76, 15.69], [-0.91, 4.91, 15.51], [2.36, 7.21, 15.61], [-2.13, 5.62, 28.0], [-4.16, 6.02, 27.18], [-3.0, 6.84, 25.48], [-5.03, 7.25, 24.63], [-2.13, 5.62, 22.93], [-4.15, 6.02, 22.08], [-2.99, 6.84, 20.37], [-5.02, 7.24, 19.54], [-3.84, 8.04, 17.88], [0.98, 13.29, 17.17], [-0.39, 3.16, 28.0], [-2.42, 3.57, 27.18], [-1.26, 4.39, 25.48], [-3.29, 4.8, 24.63], [-0.4, 3.16, 22.93], [-2.42, 3.57, 22.08], [-1.26, 4.4, 20.38], [-3.28, 4.8, 19.54], [-2.14, 5.56, 17.83], [-2.4, 3.56, 17.18], [-3.86, 8.07, 28.0], [-0.69, 1.12, 27.18], [0.47, 1.93, 25.48], [-1.55, 2.34, 24.63], [-3.87, 8.07, 22.93], [-0.68, 1.11, 22.08], [0.49, 1.93, 20.38], [-1.54, 2.35, 19.56], [-0.39, 3.15, 17.87], [-0.6, 1.15, 17.18], [0.76, 11.35, 28.0], [-1.26, 11.75, 27.18], [-0.11, 12.57, 25.48], [3.07, 5.62, 24.63], [0.76, 11.34, 22.93], [-1.26, 11.75, 22.08], [-0.11, 12.57, 20.38], [3.07, 5.62, 19.52], [4.22, 6.43, 17.86], [-1.29, 11.78, 17.11], [2.5, 8.89, 28.0], [0.47, 9.3, 27.18], [1.63, 10.12, 25.48], [-0.4, 10.53, 24.63], [2.5, 8.89, 22.93], [0.47, 9.3, 22.08], [1.63, 10.11, 20.39], [-0.4, 10.51, 19.51], [0.78, 11.3, 17.86], [0.51, 9.29, 17.05], [4.24, 6.44, 28.0], [2.21, 6.84, 27.18], [3.36, 7.66, 25.48], [1.34, 8.07, 24.63], [4.23, 6.43, 22.93], [2.21, 6.84, 22.08], [3.37, 7.65, 20.38], [1.33, 8.07, 19.52], [2.52, 8.94, 17.88], [2.21, 6.94, 17.1], [0.19, 7.26, 28.0], [-1.84, 7.66, 27.18], [-0.69, 8.48, 25.48], [-2.71, 8.89, 24.63], [0.18, 7.25, 22.93], [-1.84, 7.66, 22.08], [-0.68, 8.47, 20.36], [-2.69, 8.88, 19.52], [-1.55, 9.7, 17.8], [-1.87, 7.63, 17.06], [1.92, 4.8, 28.0], [-0.11, 5.21, 27.18], [1.05, 6.02, 25.48], [-0.98, 6.43, 24.63], [1.92, 4.8, 22.93], [-0.11, 5.21, 22.08], [1.05, 6.03, 20.36], [-0.97, 6.43, 19.49], [0.18, 7.27, 17.8], [-0.09, 5.21, 16.87], [-1.55, 9.71, 28.0], [1.63, 2.75, 27.18], [-2.42, 10.93, 25.48], [0.76, 3.98, 24.63], [-1.55, 9.71, 22.93], [1.63, 2.75, 22.08], [-2.42, 10.93, 20.36], [0.76, 4.0, 19.51], [1.91, 4.81, 17.8], [1.62, 2.74, 17.12]], "relaxed_positions_A": [[-5.2, 7.36, 6.6], [1.74, 3.68, 6.56], [-1.72, 11.04, 6.57], [-2.61, 7.36, 6.94], [-0.82, 9.65, 6.84], [0.84, 5.06, 6.86], [-0.83, 12.43, 6.85], [0.84, 2.3, 6.84], [-1.71, 8.53, 7.8], [1.72, 6.18, 7.81], [3.5, 6.2, 7.8], [-3.49, 8.55, 7.81], [-0.01, 3.68, 7.71], [2.61, 3.69, 8.96], [-0.84, 7.37, 8.84], [-4.36, 7.37, 8.84], [-0.0, 3.68, 9.46], [1.74, 6.08, 9.6], [-1.73, 8.65, 9.59], [-3.47, 8.65, 9.6], [3.48, 6.08, 9.6], [0.88, 4.9, 10.42], [-0.88, 9.82, 10.42], [0.88, 2.46, 10.42], [-0.88, 12.27, 10.42], [-2.6, 7.37, 10.47], [5.07, 7.35, 11.2], [1.78, 3.71, 11.3], [-1.73, 11.02, 11.33], [-2.79, 7.37, 12.19], [-0.81, 9.71, 12.16], [0.86, 4.95, 12.16], [-0.83, 12.26, 12.22], [0.94, 2.55, 12.28], [-1.57, 8.38, 12.91], [1.68, 6.17, 12.97], [3.47, 6.06, 12.99], [-3.29, 8.79, 13.14], [-0.02, 3.74, 13.28], [2.61, 3.83, 13.55], [-0.85, 7.44, 14.28], [-4.29, 7.45, 13.66], [-0.54, 3.4, 15.12], [1.64, 5.79, 14.67], [-1.78, 8.95, 14.55], [-3.53, 8.55, 14.88], [3.5, 6.13, 14.82], [0.81, 4.28, 14.9], [-0.86, 10.44, 14.84], [1.02, 2.66, 15.69], [-1.09, 12.04, 15.66], [-2.2, 7.61, 15.62], [0.01, 7.36, 6.6], [1.74, 11.04, 6.56], [-1.72, 3.68, 6.57], [2.6, 7.36, 6.94], [-0.82, 2.29, 6.84], [0.84, 12.42, 6.86], [-0.83, 5.06, 6.85], [0.84, 9.66, 6.84], [3.5, 8.53, 7.8], [-3.49, 6.18, 7.81], [-1.71, 6.2, 7.8], [1.72, 8.55, 7.81], [-0.01, 11.04, 7.71], [-2.6, 3.69, 8.96], [4.37, 7.37, 8.84], [0.84, 7.37, 8.84], [-0.0, 11.05, 9.46], [-3.47, 6.08, 9.6], [3.48, 8.65, 9.59], [1.73, 8.65, 9.6], [-1.73, 6.08, 9.6], [0.88, 12.27, 10.42], [-0.88, 2.46, 10.42], [0.88, 9.82, 10.42], [-0.88, 4.9, 10.42], [2.61, 7.37, 10.47], [0.1, 7.36, 11.15], [1.79, 11.03, 11.37], [-1.74, 3.7, 11.39], [2.62, 7.37, 12.15], [-0.84, 2.43, 12.27], [0.96, 12.23, 12.35], [-0.87, 4.99, 12.25], [0.92, 9.79, 12.26], [3.46, 8.6, 13.07], [-3.3, 6.05, 13.23], [-1.59, 6.37, 13.01], [1.69, 8.54, 13.09], [-0.01, 10.98, 13.28], [-2.6, 3.56, 13.71], [4.42, 7.3, 13.75], [0.85, 7.31, 14.28], [0.5, 11.31, 15.13], [-3.55, 6.58, 14.92], [3.51, 8.2, 14.85], [1.77, 8.65, 14.86], [-1.84, 6.07, 14.77], [0.65, 12.97, 15.82], [-0.74, 1.77, 15.82], [0.7, 9.74, 15.73], [-0.77, 4.98, 15.69], [2.16, 7.12, 15.62], [-2.35, 5.73, 28.05], [-4.38, 6.14, 27.23], [-3.23, 6.96, 25.54], [-5.25, 7.37, 24.69], [-2.36, 5.73, 22.98], [-4.38, 6.14, 22.14], [-3.23, 6.96, 20.45], [-5.25, 7.36, 19.58], [-4.08, 8.18, 17.91], [0.77, 13.43, 17.23], [-0.62, 3.28, 28.05], [-2.65, 3.68, 27.23], [-1.49, 4.5, 25.54], [-3.52, 4.91, 24.69], [-0.62, 3.27, 22.98], [-2.65, 3.68, 22.14], [-1.49, 4.51, 20.47], [-3.52, 4.92, 19.64], [-2.37, 5.68, 17.95], [-2.65, 3.68, 17.39], [-4.09, 8.19, 28.05], [-0.91, 1.23, 27.23], [0.24, 2.05, 25.54], [-1.78, 2.46, 24.69], [-4.09, 8.18, 22.98], [-0.91, 1.23, 22.14], [0.25, 2.04, 20.45], [-1.77, 2.45, 19.64], [-0.65, 3.3, 17.96], [-0.86, 1.3, 17.23], [0.54, 11.46, 28.05], [-1.49, 11.87, 27.23], [-0.33, 12.68, 25.54], [2.85, 5.73, 24.69], [0.53, 11.46, 22.98], [-1.49, 11.87, 22.14], [-0.34, 12.69, 20.45], [2.84, 5.73, 19.56], [4.0, 6.55, 17.91], [-1.48, 11.87, 17.16], [2.27, 9.01, 28.05], [0.24, 9.41, 27.23], [1.4, 10.23, 25.54], [-0.62, 10.64, 24.69], [2.27, 9.0, 22.98], [0.25, 9.41, 22.14], [1.4, 10.23, 20.47], [-0.63, 10.63, 19.59], [0.57, 11.43, 17.96], [0.29, 9.42, 17.16], [4.01, 6.55, 28.05], [1.98, 6.96, 27.23], [3.14, 7.78, 25.54], [1.11, 8.18, 24.69], [4.01, 6.55, 22.98], [1.98, 6.96, 22.14], [3.14, 7.77, 20.45], [1.11, 8.18, 19.58], [2.28, 9.05, 17.95], [1.99, 7.0, 17.14], [-0.04, 7.37, 28.05], [-2.07, 7.77, 27.23], [-0.91, 8.59, 25.54], [-2.94, 9.0, 24.69], [-0.04, 7.37, 22.98], [-2.07, 7.77, 22.14], [-0.91, 8.59, 20.43], [-2.93, 9.0, 19.57], [-1.77, 9.82, 17.87], [-2.05, 7.74, 17.13], [1.69, 4.91, 28.05], [-0.33, 5.32, 27.23], [0.82, 6.14, 25.54], [-1.2, 6.55, 24.69], [1.69, 4.91, 22.98], [-0.33, 5.32, 22.14], [0.83, 6.14, 20.43], [-1.2, 6.55, 19.58], [-0.04, 7.36, 17.89], [-0.39, 5.32, 17.14], [-1.78, 9.82, 28.05], [1.4, 2.87, 27.23], [-2.65, 11.05, 25.54], [0.53, 4.09, 24.69], [-1.78, 9.82, 22.98], [1.4, 2.87, 22.14], [-2.65, 11.05, 20.43], [0.55, 4.11, 19.58], [1.68, 4.91, 17.85], [1.39, 2.85, 17.19]], "largest_force_eV_per_A": 0.028}, "run_times": ["structure search with the learned potential PET-MAD and D3 (194 atoms): 651 s on 16 vCPUs (AMD EPYC).", "r²SCAN+rVV10 relaxation of a slab in our DFT code, 8 runs (90 to 194 atoms): 51 to 1,423 s each on 16 vCPUs (Intel Xeon).", "r²SCAN+rVV10 single point of a slab in our DFT code, 7 runs (90 to 194 atoms): 59 to 552 s each on 16 vCPUs (Intel Xeon)."]}